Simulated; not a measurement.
{"title": "the first reaction of Cl₂ near the Si–Si back bond of (*Si)₂SiCl₂, on Si(100)-(2×1), with one H on each dimer atom (after 1 HCl)", "sort": "an etchant's first reaction at a bond", "process": "chemical etching, by neutral molecules or atoms in a vacuum, with no ions, light or solvent", "equation": "the surface + Cl₂(g) → Cl (held as an anion, with a Bader charge of -0.7, near the surface but with no covalent bond to it) + Cl (on a further Si46 and a further Si51), with the surface's Si46–Si51 parted", "notation": "A star marks an atom that is bound to the rest of the solid, a dot a dangling bond, and (g) one molecule or atom in the gas.", "surface": "Si(100)-(2×1), with one H on each dimer atom. On the reacting Si atom, Cl took the place of H. The surface had already been through (*Si)₂(*SiH)SiCl + HCl(g) → (*Si)₂SiCl₂ + *SiH₂. Each earlier step gave the lowest such product that a search found, whatever its barrier.", "molecules": ["Cl₂, chlorine"], "method": {"slab": "The slab was cut from the bulk crystal, with 7 atomic layers and an H-capped back. The lowest 2 layers and their H are held. For this record DFT relaxed all but the 32 held atoms of the slab's 82 (Si₅₆H₂₄Cl₂), in a periodic cell of 10.87 by 10.87 Å at 90° (1.18 nm²) that is 27.5 Å high.", "dft": "Plane-wave PAW DFT, with a cutoff of 510 eV (around which the plane waves fade out), a 2×2 mesh of k-points shifted from Γ by 0.5 and 0.5 of a step, Gaussian smearing of 0.01 eV and a dipole correction. Each gas is one molecule in a box, at the same cutoff. Structures were converged on r²SCAN+rVV10's own forces, to 0.03 eV/Å unless a doubt says otherwise, by our optimiser, in which a learned potential only chooses the next point. Each energy is then a single point with a search for lower electronic states, magnetic ones included. The values in HSE06-D3(BJ), rev-vdW-DF2 and RPBE are such single points on r²SCAN+rVV10's structures, and not those methods' own minima or saddles. RPBE has no dispersion term, so can put a state that dispersion binds, as it does a large adsorbed molecule, far too high.", "search": "Paths were searched with the potential PET-MAD (PET-MAD-S 1.6, learned from r²SCAN without spin), with D3(BJ) added. From 5 choices of reacting atoms it relaxed 124 poses with the bonds half made, tried to climb from 18 of them to saddles, and drove the bonds from 10 other starts, and found 14 paths, repeats included. The choices were of these sorts: end on; side on. 8 of the lowest paths were then tried in DFT. The record gives one that runs downhill from the gas if there is one, and otherwise the lowest, preferring those without side reactions. Each saddle has a negative curvature in DFT, and was followed down on both sides. A lower path, or another reaction altogether, may exist. Any barrier between the gas and the path's start wasn't searched for in DFT. Beside those counts, a second search from 31 new starts, with another learned potential, offered DFT two further paths. The path that is given came from it. Paths that begin after some other reaction were refused.", "zero_point_terms": "They are harmonic, from the vibrations of 14 atoms at and around the reacting bonds, with all the others held.", "warnings": "The optimiser's points go through the program's interface for dynamics, which can warn of a trajectory's energy whenever the search jumps to an unrelated structure. A real change of electronic state at a given structure shows against its single point, and is then listed as a doubt."}, "known_errors": ["Where 17 saddles from the same search were set against experiments, mostly for small molecules on silicon and metals, r²SCAN+rVV10's energy from the gas was off by 0.38 eV on average (70% of their mean size), and too low in 16. Against seven measured activation energies of eliminations from silanes, halodisilanes and germanes in the gas, r²SCAN+rVV10 with zero-point terms was off by 0.18 eV on average (8%), and missed our mark on the changes between like reactions (0.28 eV off, or about 100% of their mean size). On those molecules ωB97M-V (7%) and CCSD(T) (5%) met our marks. The highest step of one atom's removal didn't predict the measured activation energies of eight whole etches of Si and SiO₂, and missed our mark. Three of those, all by halogens or their atoms, had a stage for which no path to a stable product was found, and the other five were off by 0.8 eV on average (about 80%).", "In a random 44 steps with a whole barrier, a harder search from another seed moved that by a mean 0.04 eV (3%), and lowered no highest saddle by over 0.05 eV, but in two it found only a barrier 0.3 or 0.5 eV (5 or 48%) higher. Of eight with a partial or stray path, it lowered one by 1.05 eV (75% of those barriers' mean). Of 11 with no barrier, it gave a saddle in one. ", "Energies are electronic ones, extrapolated to no smearing, with no zero-point, thermal or entropy terms and no spin–orbit coupling. They hold for this slab and coverage, and the slab's size wasn't varied for this case.", "A surface that earlier steps prepared may not be in its lowest form. ", "Only this bond was searched, so the etchant may react more easily at another. "], "doubts": ["This is the flat monohydride, whereas a wafer that was last cleaned in HF is rougher and richer in H.", "Some of these results are doubtful; see the notes after them."], "reacting_bonds": {"mechanism_searched": "A search for the cleavage of just this bond found no path from the whole etchant and surface. So this one asked only for one Cl–Cl bond's parting beside it, and the equation tells what followed.", "how_the_search_began": "side on", "bonds_to_break": ["Cl83–Cl84"], "pairs_that_the_search_drew_together": ["Si49–Cl83", "Si41–Cl84"], "bonds_free_to_break_or_stay": ["Si49–Si41"]}, "outcome": "One saddle was found on the path.", "values": [{"quantity": "barrier", "definition": "The energy of the saddle less that of the adsorbed complex. The path itself starts 0.03 eV above the latter, and no barrier between those two was calculated.", "eV": {"r²SCAN+rVV10": 0.39, "HSE06-D3(BJ)": 0.59, "rev-vdW-DF2": 0.31, "RPBE": 0.63}, "agreement": "The slab's 3 methods with dispersion span 0.28 eV, or 72% of r²SCAN+rVV10's value.", "zero_point_term_to_add_eV": {"r²SCAN+rVV10": -0.01}}, {"quantity": "saddle's energy from the gas", "definition": "The energy of the saddle less that of the reactants apart. It's negative where the saddle lies below the gas's level.", "eV": {"r²SCAN+rVV10": 0.11, "HSE06-D3(BJ)": 0.28, "rev-vdW-DF2": 0.02, "RPBE": 0.78}, "agreement": "The slab's 3 methods with dispersion agree on the sign, and span 0.26 eV, or 236% of r²SCAN+rVV10's value. RPBE, without dispersion, has the same sign as r²SCAN+rVV10.", "zero_point_term_to_add_eV": {"r²SCAN+rVV10": 0.01}}, {"quantity": "reverse barrier", "definition": "The energy of the saddle less that of the path's end.", "eV": {"r²SCAN+rVV10": 1.49, "HSE06-D3(BJ)": 1.64, "rev-vdW-DF2": 1.3, "RPBE": 1.03}, "agreement": "The slab's 3 methods with dispersion span 0.34 eV, or 23% of r²SCAN+rVV10's value.", "zero_point_term_to_add_eV": {"r²SCAN+rVV10": -0.03}}, {"quantity": "largest rise", "definition": "Each method's own largest rise from one state to a later one, between the reactants and the products, among the states that it calculated. In r²SCAN+rVV10 it's from the adsorbed complex to the saddle.", "eV": {"r²SCAN+rVV10": 0.39, "HSE06-D3(BJ)": 0.59, "rev-vdW-DF2": 0.31, "RPBE": 0.78}, "agreement": "The slab's 3 methods with dispersion span 0.28 eV, or 72% of r²SCAN+rVV10's value.", "zero_point_term_to_add_eV": {"r²SCAN+rVV10": -0.01}}, {"quantity": "adsorption energy", "definition": "The energy of the adsorbed complex less that of the reactants apart. It's negative where the gas binds, before it reacts. Only places near the reacting sites were searched.", "eV": {"r²SCAN+rVV10": -0.28, "HSE06-D3(BJ)": -0.31, "rev-vdW-DF2": -0.29, "RPBE": 0.15}, "agreement": "The slab's 3 methods with dispersion agree on the sign, and span 0.03 eV, or 11% of r²SCAN+rVV10's value. RPBE, without dispersion, has the opposite sign to r²SCAN+rVV10.", "zero_point_term_to_add_eV": {"r²SCAN+rVV10": 0.01}}, {"quantity": "reaction energy", "definition": "The energy of the path's end less that of the reactants apart. It's negative where the step releases energy. The product is the minimum in which this path ends, and may not be the lowest.", "eV": {"r²SCAN+rVV10": -1.38, "HSE06-D3(BJ)": -1.36, "rev-vdW-DF2": -1.29, "RPBE": -0.25}, "agreement": "The slab's 3 methods with dispersion agree on the sign, and span 0.09 eV, or 7% of r²SCAN+rVV10's value. RPBE, without dispersion, has the same sign as r²SCAN+rVV10.", "zero_point_term_to_add_eV": {"r²SCAN+rVV10": 0.04}}], "rate_constants": {"about": "log₁₀ of rates in s⁻¹ over one saddle at one site, by harmonic transition-state theory. Each takes its method's energies, and r²SCAN+rVV10's quantum vibrations of the atoms that the zero-point terms cover, with those under 50 cm⁻¹ raised to that. The spread is that of the methods with dispersion. It isn't the whole error, since tunnelling, other paths, anharmonic motion and the other atoms' entropy are left out. None is given where a barrier is too low for the theory, or from a molecule that the method binds by under 3kT. They haven't been checked against measurements, and aren't rates of growth or etching.", "tables": [{"of": "From the gas over the saddle. It's for a free site and an ideal gas at 1 Torr, and holds while adsorbed molecules mostly desorb again. None is given where they would mostly fill the site.", "rates": [{"celsius": 25, "log10_per_second": {"r²SCAN+rVV10": -0.3, "HSE06-D3(BJ)": -3.0, "rev-vdW-DF2": 1.4, "RPBE": -11.5}, "spread_in_decades": 4.4}, {"celsius": 250, "log10_per_second": {"r²SCAN+rVV10": 0.9, "HSE06-D3(BJ)": -0.7, "rev-vdW-DF2": 1.8, "RPBE": -5.5}, "spread_in_decades": 2.5}, {"celsius": 600, "log10_per_second": {"r²SCAN+rVV10": 1.7, "HSE06-D3(BJ)": 0.7, "rev-vdW-DF2": 2.2, "RPBE": -2.2}, "spread_in_decades": 1.5}]}, {"of": "From the adsorbed complex over the saddle. The molecule can desorb instead, so this doesn't rank gases by how readily they react.", "rates": [{"celsius": 25, "log10_per_second": {"r²SCAN+rVV10": 5.3, "HSE06-D3(BJ)": 2.0, "rev-vdW-DF2": 6.7, "RPBE": null}, "spread_in_decades": 4.7}, {"celsius": 250, "log10_per_second": {"r²SCAN+rVV10": 8.1, "HSE06-D3(BJ)": 6.2, "rev-vdW-DF2": 8.9, "RPBE": null}, "spread_in_decades": 2.7}, {"celsius": 600, "log10_per_second": {"r²SCAN+rVV10": 9.6, "HSE06-D3(BJ)": 8.5, "rev-vdW-DF2": 10.1, "RPBE": null}, "spread_in_decades": 1.6}]}, {"of": "Backwards from the path's end over the saddle.", "rates": [{"celsius": 25, "log10_per_second": {"r²SCAN+rVV10": -11.8, "HSE06-D3(BJ)": -14.2, "rev-vdW-DF2": -8.6, "RPBE": -3.9}, "spread_in_decades": 5.6}, {"celsius": 250, "log10_per_second": {"r²SCAN+rVV10": -1.0, "HSE06-D3(BJ)": -2.4, "rev-vdW-DF2": 0.8, "RPBE": 3.5}, "spread_in_decades": 3.2}, {"celsius": 600, "log10_per_second": {"r²SCAN+rVV10": 4.7, "HSE06-D3(BJ)": 3.9, "rev-vdW-DF2": 5.8, "RPBE": 7.4}, "spread_in_decades": 1.9}]}]}, "states": {"about": "All of these are r²SCAN+rVV10's, unless a key names another method. An atom's number is its place in the cell, and a bonded neighbour is any atom within about 1.3 times the sum of the covalent radii, which at a saddle can be a mere contact. Energies count from the surface before the step, with any arriving gas far away. An imaginary wavenumber is from DFT's curvature along a direction that the optimiser's model gave, so its size is a lower limit. Stiff vibrations are the harmonic ones above 1300 cm⁻¹, of the atoms around the reacting bonds alone. Bader's charges are left out where their basins were doubtful, and on a slab with covalent bonds between like atoms, where their signs can mislead. Löwdin's are on another scale, and are too positive by the electrons that their orbitals miss, as their mean shows. A slab's gap and edges are those of the whole thin slab at its k-points, surface states and underside included, so they aren't the material's own. Those points omit Γ, so they can overstate even the slab's gap, and serve only to compare states. Where a molecule has no bound empty level, its LUMO is a state of its box. The dipole is the whole cell's, and is positive where its positive end is on top.", "in_order": [{"state": "the surface before the step", "is": "a minimum", "lengths_Å": {"Si49–Si41": 2.34}, "stiff_vibrations_per_cm": [2166, 2169], "bonded_neighbours_Å": {"Si41": "Si49 2.34, Si37 2.35, Si50 2.36, Si34 2.37", "Si49": "Cl80 2.07, Cl81 2.07, Si48 2.34, Si41 2.34"}, "loewdin_charges_e": {"Si41": -0.02, "Si49": 0.66, "mean of all atoms": 0.04}, "gap_eV": {"r²SCAN+rVV10": 1.72, "HSE06-D3(BJ)": 2.16}, "band_edges_from_the_vacuum_eV": {"r²SCAN+rVV10": {"highest_filled": -5.43, "lowest_empty": -3.71}, "HSE06-D3(BJ)": {"highest_filled": -5.68, "lowest_empty": -3.53}}, "dipole_e_Å": -0.09}, {"state": "the arriving gas", "is": "a molecule of Cl₂", "lengths_Å": {"Cl83–Cl84": 1.99}, "bonded_neighbours_Å": {"Cl83": "Cl84 1.99", "Cl84": "Cl83 1.99"}, "loewdin_charges_e": {"Cl83": 0.05, "Cl84": 0.05, "mean of all atoms": 0.05}, "homo_lumo_gap_eV": {"r²SCAN+rVV10": 3.47, "HSE06-D3(BJ)": 4.75}}, {"state": "the adsorbed complex", "is": "a minimum off the path, the lowest that was found with the gas whole, which may lie at another site", "energy_eV": -0.28, "lengths_Å": {"Cl83–Cl84": 2.02, "Cl83–H79": 2.28, "Cl83–Si56": 3.45}, "stiff_vibrations_per_cm": [2165, 2167], "bonded_neighbours_Å": {"Si56": "H79 1.50, Si47 2.36, Si48 2.36, Si51 2.41", "H79": "Si56 1.50", "Cl83": "Cl84 2.02", "Cl84": "Cl83 2.02"}, "loewdin_charges_e": {"Si56": 0.17, "H79": -0.05, "Cl83": 0.04, "Cl84": 0.01, "mean of all atoms": 0.04}, "gap_eV": {"r²SCAN+rVV10": 1.28, "HSE06-D3(BJ)": 2.0}, "dipole_e_Å": -0.15}, {"state": "the path's start", "is": "a minimum", "energy_eV": -0.25, "lengths_Å": {"Cl83–Cl84": 2.02, "Si49–Cl83": 4.51, "Si41–Cl84": 4.62, "Si49–Si41": 2.35}}, {"state": "the saddle", "is": "a saddle", "energy_eV": 0.11, "lengths_Å": {"Cl83–Cl84": 2.23, "Si49–Cl83": 3.97, "Si41–Cl84": 3.6, "Si49–Si41": 2.37}, "imaginary_wavenumber_per_cm": 110, "stiff_vibrations_per_cm": [2180, 2218], "bonded_neighbours_Å": {"Si41": "Si50 2.37, Si49 2.37, Si34 2.37, Si37 2.38", "Si49": "Cl81 2.06, Cl80 2.06, Si48 2.33, Si41 2.37", "Cl83": "Cl84 2.23", "Cl84": "Cl83 2.23, Si51 2.66, Si46 2.70"}, "loewdin_charges_e": {"Si41": 0.0, "Si49": 0.66, "Cl83": -0.19, "Cl84": -0.02, "mean of all atoms": 0.04}, "gap_eV": {"r²SCAN+rVV10": 0.94, "HSE06-D3(BJ)": 1.39}, "dipole_e_Å": -0.41, "other_bonds_since_the_reactants": "Si46–Cl84 and Si51–Cl84 formed"}, {"state": "the path's end", "is": "a minimum", "energy_eV": -1.38, "lengths_Å": {"Cl83–Cl84": 3.24, "Si49–Cl83": 5.92, "Si41–Cl84": 4.26, "Si49–Si41": 2.33}, "stiff_vibrations_per_cm": [2214, 2252], "bonded_neighbours_Å": {"Si41": "Si49 2.33, Si37 2.35, Si50 2.36, Si34 2.37", "Si49": "Cl80 2.06, Cl81 2.07, Si41 2.33, Si48 2.33", "Cl83": "none", "Cl84": "Si51 2.18, Si46 2.27"}, "loewdin_charges_e": {"Si41": -0.01, "Si49": 0.65, "Cl83": -0.55, "Cl84": 0.0, "mean of all atoms": 0.04}, "gap_eV": {"r²SCAN+rVV10": 1.59, "HSE06-D3(BJ)": 2.06}, "dipole_e_Å": -0.3, "other_bonds_since_the_reactants": "Si46–Cl84 and Si51–Cl84 formed, and Si46–Si51 parted"}]}, "structures": {"about": "Positions in Å of the reacting groups and the atoms that hold them, with the vacuum along +z. The minima and saddles are r²SCAN+rVV10's. The slab is periodic in its plane, so two bonded atoms may be printed a cell apart.", "the path's start": "Si34 2.71 8.19 12.47; Si37 5.39 5.39 12.32; Si41 4.13 6.79 13.75; Si46 1.26 9.60 13.75; Si48 1.38 4.01 13.70; Si49 2.71 5.40 15.01; Si50 5.96 7.66 14.97; Si51 2.19 11.41 14.93; Cl80 1.40 6.49 16.18; Cl81 3.80 4.37 16.44; Cl83 3.78 7.82 18.67; Cl84 3.19 9.35 17.48", "the saddle": "Si34 2.70 8.19 12.50; Si37 5.36 5.40 12.34; Si41 4.09 6.79 13.80; Si46 1.28 9.57 13.86; Si48 1.38 3.99 13.64; Si49 2.64 5.37 15.03; Si50 5.96 7.65 14.97; Si51 2.23 11.57 15.05; Cl80 1.12 6.21 16.15; Cl81 3.76 4.36 16.44; Cl83 3.49 8.03 17.86; Cl84 2.72 9.18 16.11", "the path's end": "Si34 2.73 8.11 12.43; Si37 5.42 5.38 12.28; Si41 4.17 6.75 13.73; Si46 1.08 9.30 13.65; Si48 1.35 4.07 13.66; Si49 2.72 5.42 14.98; Si50 5.95 7.61 15.02; Si51 2.44 12.09 15.44; Cl80 1.55 6.59 16.21; Cl81 3.76 4.28 16.36; Cl83 5.17 10.69 16.11; Cl84 2.06 9.95 15.59"}, "notes_on_the_results": {"doubts": ["By the path's end, Si46–Si51 parted too. The search didn't ask for that, and the energies include it.", "Another proposed path, which might be lower, came to nothing in DFT. It reacted in another way first."]}, "run_times": ["r²SCAN+rVV10 relaxation, with the learned potential PET-MAD choosing the steps, 13 runs (80 to 84 atoms): 29 to 103 s each on 16 vCPUs (AMD EPYC, Intel Xeon).", "r²SCAN+rVV10 single point, with a search for lower electronic states, 16 runs (80 to 84 atoms): 50 to 195 s each on 16 vCPUs (AMD EPYC, Intel Xeon, Intel Xeon 6975P-C).", "search for the lowest product with the learned potential PET-MAD and D3(BJ), 2 runs (82 to 84 atoms): 115 to 230 s each on 16 vCPUs (AMD EPYC).", "r²SCAN+rVV10 relaxation of a molecule in the DFT code, with the learned potential PET-MAD choosing the steps, 2 runs (2 atoms): 10 to 11 s each on 8 vCPUs (AMD EPYC).", "r²SCAN+rVV10 single point of a molecule in the DFT code, with a search for lower electronic states, 2 runs (2 atoms): 13 to 14 s each on 8 vCPUs (AMD EPYC).", "relaxations with the learned potential PET-MAD and D3(BJ) (82 atoms): 157 s on 8 vCPUs (AMD EPYC).", "search for the step's paths with the learned potential PET-MAD and D3(BJ), 2 runs (84 atoms): 1,555 to 1,556 s each on 16 vCPUs (AMD EPYC, Intel Xeon).", "starts for a second search with the learned potential PET-MAD and D3(BJ), 2 runs (84 atoms): 148 to 337 s each on 8 vCPUs (AMD EPYC).", "searches for saddles and their ends with a learned potential, and not DFT, 2 runs (84 atoms): 38 to 326 s each on one shared H100.", "r²SCAN+rVV10 search for saddles and their ends in the DFT code, with the learned potential PET-MAD choosing the steps, 2 runs (84 atoms): 4,255 to 8,040 s each on 16 vCPUs (Intel Xeon).", "rev-vdW-DF2 single point of a molecule in the DFT code, with a search for lower electronic states (2 atoms): 9 s on 8 vCPUs (AMD EPYC).", "RPBE single point of a molecule in the DFT code, with a search for lower electronic states (2 atoms): 5 s on 8 vCPUs (AMD EPYC).", "HSE06-D3(BJ) single point of a molecule in the DFT code, with a search for lower electronic states (2 atoms): 9 s on 8 vCPUs (AMD EPYC).", "ωB97M-V single point of a molecule in the DFT code, with a search for lower electronic states (2 atoms): 19 s on 8 vCPUs (AMD EPYC).", "rev-vdW-DF2 single point, with a search for lower electronic states, 5 runs (82 to 84 atoms): 35 to 100 s each on 16 vCPUs (AMD EPYC, Intel Xeon).", "RPBE single point, with a search for lower electronic states, 5 runs (82 to 84 atoms): 26 to 45 s each on 16 vCPUs (AMD EPYC, Intel Xeon).", "HSE06-D3(BJ) single point, with a search for lower electronic states, 3 runs (82 to 84 atoms): 12 to 14 s each on one H200.", "ωB97M-V single point, with a search for lower electronic states, 3 runs (82 to 84 atoms): 30 to 33 s each on one H200.", "r²SCAN+rVV10 force constants by finite differences in the DFT code, 7 runs (82 to 84 atoms): 485 to 1,681 s each on 16 vCPUs (AMD EPYC, AMD EPYC 9755, Intel Xeon 6975P-C, Intel Xeon Platinum 8259CL, Intel Xeon Platinum 8375C).", "r²SCAN+rVV10 force constants by finite differences in the DFT code (2 atoms): 23 s on 8 vCPUs (AMD EPYC).", "single points on a second search's paths with the learned potential PET-MAD and D3(BJ) (84 atoms): 31 s on 4 vCPUs (Intel Xeon).", "rev-vdW-DF2 single points on 3 structures in the DFT code, with a search for lower electronic states (84 atoms): 188 s on 16 vCPUs (Intel Xeon).", "RPBE single points on 3 structures in the DFT code, with a search for lower electronic states (84 atoms): 361 s on 16 vCPUs (Intel Xeon).", "HSE06-D3(BJ) single points on 3 structures in the DFT code, with a search for lower electronic states (84 atoms): 1,022 s on 16 vCPUs (Intel Xeon 6975P-C).", "search for open lines to the bond with the learned potential PET-MAD and D3(BJ) (84 atoms): 547 s on 16 vCPUs (AMD EPYC).", "search for an intact product with the learned potential PET-MAD and D3(BJ) (84 atoms): 385 s on 16 vCPUs (AMD EPYC).", "HSE06-D3(BJ) single point, with a search for lower electronic states (84 atoms): 207 s on 16 vCPUs (AMD EPYC).", "ωB97M-V single point, with a search for lower electronic states (84 atoms): 1,124 s on 16 vCPUs (Intel Xeon).", "HSE06-D3(BJ) single point, with a search for lower electronic states (84 atoms): 16 s on one H100.", "ωB97M-V single point, with a search for lower electronic states (84 atoms): 33 s on one H100."]}